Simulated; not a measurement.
{"formula": "NiMnS4", "space_group": "C2/m", "property": "band gap", "method": {"name": "HSE06, without phonons or spin–orbit coupling", "program": "dft", "known_error": "In our tests HSE06 left no gap in two magnets that are measured to have one of about 1 eV or more."}, "notes": ["The calculation keeps the crystal's symmetry, so it could miss a gap that needs orbitals or charges to order, or atoms to pair.", "The remaining notes are on the crystal's structure and ground state.", "Without a U, r²SCAN+rVV10 can turn an insulating sulfide or selenide with moments into a metal, as r²SCAN did GaV₄S₈ in our tests, though most such metals had no gap in HSE06 either.", "r²SCAN+rVV10 can give a metal moments that are too large, or that the real one lacks, and can choose the wrong order."], "values": {"band_gap_eV": 0.0}, "structure": {"cell": {"a": 12.15, "b": 3.341, "c": 5.774, "beta": 118.06}, "sites": [["Ni", "2a", 0, 0, 0], ["Mn", "2d", 0, 0.5, 0.5], ["S", "4i", 0.1179, 0, 0.4439], ["S", "4i", 0.3854, 0, 0.0459]], "relaxed_in": "r²SCAN+rVV10", "starting_structure": "a calculated one from the Alexandria database"}, "ground_state": {"method": "r²SCAN+rVV10", "program": "dft", "energy_above_hull_meV_per_atom": 85, "band_gap_eV": 0.0, "magnetic_order": "antiferromagnetic"}, "notes_on_the_results": {"notes": ["The bands touch, cross or nearly do, so any gap is under 0.05 eV.", "The band edges aren't followed once the gap has closed, so how far the bands overlap or have crossed is unknown."]}, "run_times": {"this_property": ["HSE06 single point with band energies, 2 runs (12 atoms, 100 k-points, bands at 5 k-points, spin-polarised): 68 s to 2.5 min each on 16 vCPUs (AMD EPYC).", "PBEsol+U single point, 6 runs (12 atoms, 24 k-points, spin-polarised): 6 to 12 s each on 4 vCPUs (AMD EPYC), summing to 58 s.", "PBEsol+U search for the lowest filling of the orbitals (12 atoms, 24 k-points, spin-polarised, light settings): 18 s on 4 vCPUs (AMD EPYC).", "Together these used 63 vCPU-minutes."]}}